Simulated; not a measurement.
{"formula": "Tl4PbPu3O12", "space_group": "Im-3m", "property": "electric field gradients and quadrupole couplings", "method": {"name": "r²SCAN+U (U = 1 eV on Pu)", "program": "dft", "known_error": "In our tests on 74 crystals, none a known magnet or with a U, 83 quadrupole couplings lay typically 10% from the measured ones, but small ones can be far off, and in four salts with nearly degenerate d orbitals Fe's Mössbauer splittings were mostly 1.6 to 3 times too large."}, "notes": ["The gradients are for atoms at rest. Vzz is the tensor's principal value of largest size. A coupling is the size of eQVzz/h, for the isotope's tabulated quadrupole moment Q (Stone, IAEA, INDC(NDS)-0833, 2021). A site's number counts its element's sites in the structure's order.", "Spin–orbit coupling is left out, which can move the gradients at and beside Tl, Pb and Pu. In our tests it moved some heavy elements' by next to nothing, and Bi's in Bi₂Se₃ by over half.", "We haven't compared a gradient at Tl and Pb with measurement, so the known error doesn't cover it.", "The remaining notes are on the crystal's structure and ground state.", "With spin–orbit coupling a gap in r²SCAN+U is usually too narrow, so it needn't be nearer the real one than the gap without.", "r²SCAN+U can choose the wrong magnetic order, or give one to a crystal that really has none."], "caution": "The crystal's structure or ground state is in some doubt; see the notes after the results.", "values": {"sites": {"Tl": {"Vzz_1e21_V_per_m2": 7.59, "asymmetry": 0.2}, "Pb": {"Vzz_1e21_V_per_m2": 1.15, "asymmetry": 0.49}, "Pu": {"Vzz_1e21_V_per_m2": null}, "O1": {"Vzz_1e21_V_per_m2": 4.46, "asymmetry": 0.56, "Vzz_axis": "towards a neighbouring Pu", "isotope": "17O", "quadrupole_coupling_size_MHz": 2.76, "highest_NQR_line_MHz": 0.785}, "O2": {"Vzz_1e21_V_per_m2": 5.86, "asymmetry": 0.31, "Vzz_axis": "along ⟨100⟩ (towards a neighbouring Pu)", "isotope": "17O", "quadrupole_coupling_size_MHz": 3.63, "highest_NQR_line_MHz": 1.07}}}, "structure": {"cell": {"a": 8.713}, "sites": [["Tl", "8c", 0.25, 0.25, 0.25], ["Pb", "2a", 0, 0, 0], ["Pu", "6b", 0, 0.5, 0.5], ["O", "12d", 0.25, 0, 0.5], ["O", "12e", 0.2816, 0, 0]], "relaxed_in": "r²SCAN+U (U = 1 eV on Pu)", "starting_structure": "a calculated one from the Alexandria database"}, "ground_state": {"method": "r²SCAN+U", "program": "dft", "energy_above_hull_meV_per_atom": 178, "magnetic_order": "antiferromagnetic"}, "notes_on_the_results": {"notes": ["In 10²¹ V/m², Vzz comes out as +45.9 (asymmetry 0.56) at Pu. That isn't given as a value, since the f shell may be partly filled, and this calculation can't be relied on for which of its orbitals are filled.", "By Löwdin's projections, O1's p orbital along the axis of Vzz holds 1.49 electrons, and the two across it 1.63 each on average; O2's p orbital along the axis of Vzz holds 1.44 electrons, and the two across it 1.61 each on average. These counts move charge from anions to cations, so they compare only between sites with like neighbours, and to about 0.03 electron. In our tests an imbalance of under 0.2 electron followed the gradient poorly.", "The gradients are those of the magnetic state, whose order, uneven filling of the orbitals or slight distortion can give a site a gradient or an asymmetry that the structure's symmetry forbids. Where it makes a site's atoms differ, the largest is given. Vzz runs from +4.14 to +4.46 at O1, from +6.42 to +7.59 at Tl and from +44.1 to +45.9 at Pu. An NQR line leaves out the hyperfine field of that order, which would split it.", "The remaining notes are on the crystal's structure and ground state.", "The ground state's moments on plutonium are the spins alone, without the orbital moments that spin–orbit coupling brings. The real moments on plutonium, and their order, may be quite different, or they may vanish.", "An order of the f orbitals shifts atoms by up to 0.09 Å, which is averaged out in the structure that is given.", "The electrons with a U may settle in several states, and this is the lowest that a search found in this cell.", "The ground state's band edges weren't searched for again with spin–orbit coupling, so its gap with that may be too wide."]}, "run_times": {"this_property": ["r²SCAN+U single point with electric field gradients (40 atoms, 80 k-points, spin-polarised): 7.9 min on 16 vCPUs (Intel Xeon).", "r²SCAN+U single point (40 atoms, 80 k-points, spin-polarised): 7.0 min on 16 vCPUs (Intel Xeon).", "Together these used 4.0 vCPU-hours."]}}